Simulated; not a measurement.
{"formula": "Be3Al2Si6O18", "space_group": "P6/mcc", "property": "the electronic and static permittivities, Born charges and optical vibrations at Γ", "method": {"name": "the dielectric response, starting from the crystal as relaxed in PBE+D3", "program": "our DFT code", "run_in": "PBE+D3", "as_run": ["Our DFT code calculated the response to a field and the vibrations at Γ by perturbation theory in PBE+D3, for the relaxed crystal."], "by_quantity": ["birefringence: PBE+D3, of the electrons alone, at long wavelengths; in size", "refractive index: PBE+D3, of the electrons alone, at long wavelengths"], "in_general": "Perturbation theory gives the electronic permittivity and, except in most magnets, the Born charges. Where it can't take the ground state's functional, another stands in. Harmonic vibrations give the ions' part. Against measurements, r²SCAN's electronic permittivity was typically 5% off (HSE06's 2%), at worst 31% high or 66% low, and the top frequency 3%. Across 120 crystals, r²SCAN's static permittivity was typically 4% off below 20, and 21% above. Our DFT code gives the electrons' response and force constants. A repeat uses VASP. Our own scripts take slopes where runs give only forces or Berry phases, impose symmetry and sum rules, find the modes, and apply Gonze and Lee's formulas."}, "notes": ["Our DFT code calculated the response to a field and the vibrations at Γ by perturbation theory in PBE+D3, for the relaxed crystal."], "structure": {"cell": {"a": 9.268, "c": 9.237}, "sites": [["Be", "6f", 0.5, 0, 0.25], ["Al", "4c", "1/3", "2/3", 0.25], ["Si", "12l", 0.1153, 0.3877, 0], ["O", "12l", 0.0738, 0.7644, 0], ["O", "24m", 0.1449, 0.4988, 0.1458]], "relaxed_in": "PBE+D3", "starting_structure": "a measured one from the Crystallography Open Database"}, "values": {"electronic_permittivity": 2.53, "static_permittivity": 5.5, "refractive_index": 1.591, "birefringence": 0.004, "lowest_optical_vibration_at_Γ_in_cm⁻¹": 122, "highest_vibration_at_Γ_without_the_longitudinal_shift_in_cm⁻¹": 1227, "highest_vibration_at_Γ_with_the_longitudinal_shift_in_cm⁻¹": 1263}, "notes_on_the_results": {"notes": ["Electronic permittivity ε∞, with the ions held: 2.54 in the plane of a and b and 2.52 along c, with a mean of 2.53. Well below the gap and above the vibrations, the mean gives a refractive index of 1.591, and the birefringence is 0.004, with the lower index for a field along c.", "Born charges in e, as means over directions: Be +1.88 (principal values +1.28, +2.14 and +2.22), Al +3.05, Si +3.37 (principal values +3.03, +3.10 and +3.97), O1 −1.79 (principal values −3.30, −1.04 and −1.03), O2 −1.77 (principal values −2.41, −1.81 and −1.08).", "Static permittivity, with the ions free and the cell held: 5.45 in the plane of a and b and 5.72 along c, with a mean of 5.54. Of the 3.01 that the ions add to the mean, 0.65 comes from the vibration at 467 cm⁻¹ (kinetic energy 64% O, 17% Si and 16% Al), 0.35 from that at 498 cm⁻¹ (66% O, 21% Al and 11% Si) and 0.29 from that at 347 cm⁻¹ (69% Al and 25% O). The lowest vibration that adds 0.1 or more is at 245 cm⁻¹ (67% O and 15% Al), and adds 0.11. The polar vibrations' mean frequency, weighted by what each adds and taken over inverse squares, is 477 cm⁻¹. That leaves out those under 245 cm⁻¹, which together add only 0.07.", "Optical vibrations at Γ, without the longitudinal shift, run from 122 to 1227 cm⁻¹, and number 171. The lowest one's kinetic energy is 82% O, and the highest one's 80% O and 16% Si. With the field that a long polar wave brings, the highest frequency in any direction is 1263 cm⁻¹, and that vibration's kinetic energy is 71% O and 26% Si."]}, "run_times": {"this_calculation": ["Our DFT code, PBE+D3 DFPT Γ-point phonons, permittivity and Born charges with their ground state (58 atoms, 3×3×3 k-mesh): 4.8 min on 16 vCPUs (AMD EPYC)."]}}